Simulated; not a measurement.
{"formula": "K2BeVSe4", "space_group": "Fddd", "property": "magnetocrystalline anisotropy and orbital moments", "method": {"name": "r²SCAN with spin–orbit coupling, in the projected form, by second variation, summed by tetrahedra", "program": "dft", "known_error": "On 20 ferromagnetic metals in our tests, given their measured structures and orders, it had the measured easy direction for 16 and the anisotropy constant within a factor of two for 10, but another order can reverse its sign. r²SCAN has no unique form for spins that can tilt. On 60 random magnets with small cells, in the DFT code but with smearing, older PAW data and coarser k-meshes, the spin–orbit part in its multicollinear form, which we trust less, differed from the projected form's by a median of 21%, and had the other sign for 6. In the projected form, second variation came within 10% of self-consistent runs for 56 of the 58 of those that had both."}, "notes": ["These values belong to the calculated collinear order, which may well not be the real one, and another order would have others.", "The anisotropy is for 0 K, and includes the dipolar energy. We haven't tested the orbital moments against measurements.", "The remaining notes are on the crystal's structure and ground state.", "Without a U, r²SCAN+rVV10 can turn an insulating sulfide or selenide with moments into a metal, as r²SCAN did GaV₄S₈ in our tests, though most such metals had no gap in HSE06 either.", "r²SCAN+rVV10 can give a metal moments that are too large, or that the real one lacks, and can choose the wrong order."], "caution": "The crystal's structure or ground state is in some doubt; see the notes after the results.", "structure": {"origin_choice": 2, "cell": {"a": 5.594, "b": 13.135, "c": 23.367}, "sites": [["K", "16g", 0.125, 0.125, 0.305], ["Be", "8a", 0.125, 0.125, 0.125], ["V", "8b", 0.125, 0.125, 0.625], ["Se", "32h", 0.1134, 0.2773, 0.4297]], "relaxed_in": "r²SCAN+rVV10", "starting_structure": "a calculated one from the Alexandria database"}, "values": {"anisotropy_constant_MJ_per_m3": 0.061, "anisotropy_energy_meV_per_magnetic_atom": 0.081, "easy_axis": "a", "hard_axis": "b", "direction_is_clear_of_the_k_point_error": true, "spin_magnetisation_T": 0.05, "orbital_moments_μB": {"spins along a": {"V": -0.032, "Se": 0.003}, "spins along c": {"V": -0.016, "Se": 0.004}}}, "ground_state": {"method": "r²SCAN+rVV10", "program": "dft", "energy_above_hull_meV_per_atom": 54, "magnetic_order": "ferromagnetic", "kind_of_order_is_decided_in_this_method": false}, "notes_on_the_results": {"notes": ["Spin–orbit coupling is added to the collinear state by second variation. In r²SCAN the spin moments within atomic spheres are V 1.08, Se −0.04 μB.", "The easiest direction is a. Spins along c cost 0.081 meV per magnetic atom more, and along b, the hardest, 0.086. The barrier between the first two is K = 0.061 MJ/m³, to within about 0.001 from the k-points and how they are summed.", "In meV per magnetic atom, the energy along c less that along a is made of +0.078 from spin–orbit coupling in second variation with smearing, +0.002 from removing the smearing and +0.001 from the dipolar fields between the atoms (without a sample's shape). Half the change in each element's spin–orbit energy is K +0.000, Be +0.000, V +0.046, Se +0.029. That splits what two elements cause together equally between them, and would add up to the first part if second order were exact.", "Orbital moments are means over a site's atoms, projected on orthogonalised (Löwdin) atomic orbitals, in second variation, and positive where parallel to the atom's spin.", "The anisotropy field 2|K|/M would be 2.81 T and the hardness 5.09, but no field, magnetic hardness or energy product is given as a value where μ₀M is under 0.2 T.", "The dipolar part is summed over the spin density of the run without spin–orbit coupling. It leaves out each atom's field on itself, taking an atom to be all the points that lie nearest to it. With touching spheres as the atoms, it would be +0.000 meV per magnetic atom, in place of +0.001.", "In its projected form, r²SCAN sees the spin density only along the direction that is being tested, so a tilt of the spins away from that direction has no exchange field.", "The finest k-mesh has 960 points. The directions' energies are summed on it by tetrahedra, which have no smearing but converge more slowly with the k-mesh. The density, the spin and orbital moments and the elements' shares have a Gaussian smearing of 0.1 eV. The PAW data and the cutoff, of 495 eV, are the defaults of the DFT code.", "The remaining notes are on the crystal's structure and ground state.", "The magnetic order is undecided, since the lowest states are too close to rank with confidence."]}, "run_times": {"this_property": ["r²SCAN single point (16 atoms, 120 k-points, spin-polarised): 58 s on 8 vCPUs (Intel Xeon).", "NumPy and SciPy, dipolar sum over the spin density: 15 s on 8 vCPUs (Intel Xeon).", "r²SCAN single point with force-theorem magnetic anisotropy, continued from the converged state, 2 runs (16 atoms, 120 k-points, spin-polarised): 3.8 min and 6.0 min (960-point k-mesh for the non-self-consistent bands) on 8 vCPUs (Intel Xeon).", "Together these used 88 vCPU-minutes."]}}